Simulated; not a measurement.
{"formula": "KBeTiTe3", "space_group": "P2_1/m", "property": "electric field gradients and quadrupole couplings", "method": {"name": "r²SCAN+rVV10", "program": "dft", "known_error": "In our tests on 74 crystals, none a known magnet or with a U, 83 quadrupole couplings lay typically 10% from the measured ones, but small ones can be far off, and in four salts with nearly degenerate d orbitals Fe's Mössbauer splittings were mostly 1.6 to 3 times too large."}, "notes": ["The gradients are for atoms at rest. Vzz is the tensor's principal value of largest size. A coupling is the size of eQVzz/h, for the isotope's tabulated quadrupole moment Q (Stone, IAEA, INDC(NDS)-0833, 2021). A site's number counts its element's sites in the structure's order.", "Spin–orbit coupling is left out, which can move the gradients at and beside Te. In our tests it moved some heavy elements' by next to nothing, and Bi's in Bi₂Se₃ by over half.", "The gradients are those of the magnetic state, whose order, uneven filling of the orbitals or slight distortion can give a site a gradient or an asymmetry that the structure's symmetry forbids. Where it makes a site's atoms differ, the largest is given. An NQR line leaves out the hyperfine field of that order, which would split it.", "The remaining notes are on the crystal's structure and ground state.", "r²SCAN+rVV10 can give a metal moments that are too large, or that the real one lacks, and can choose the wrong order."], "caution": "Some of these results are doubtful; see the notes after them.", "values": {"sites": {"K": {"Vzz_1e21_V_per_m2": -0.52, "asymmetry": 0.99, "isotope": "39K", "quadrupole_coupling_size_MHz": 0.757, "highest_NQR_line_MHz": 0.436}, "Be": {"Vzz_1e21_V_per_m2": -0.12, "asymmetry": 0.11, "isotope": "9Be", "quadrupole_coupling_size_MHz": 0.152, "highest_NQR_line_MHz": 0.076}, "Ti": {"Vzz_1e21_V_per_m2": -2.95, "asymmetry": 0.56, "Vzz_axis": "along c", "isotope": "49Ti", "quadrupole_coupling_size_MHz": 17.6, "highest_NQR_line_MHz": 3.65}, "Te1": {"Vzz_1e21_V_per_m2": 2.13, "asymmetry": 0.98}, "Te2": {"Vzz_1e21_V_per_m2": -3.41, "asymmetry": 0.5}, "Te3": {"Vzz_1e21_V_per_m2": -14.6, "asymmetry": 0.38}}}, "structure": {"cell": {"a": 9.495, "b": 4.005, "c": 9.757, "beta": 111.46}, "sites": [["K", "2e", 0.1879, 0.25, 0.2341], ["Be", "2e", 0.0771, 0.25, 0.5946], ["Ti", "2e", 0.6408, 0.25, 0.1236], ["Te", "2e", 0.138, 0.25, 0.8586], ["Te", "2e", 0.5369, 0.25, 0.8222], ["Te", "2e", 0.7961, 0.25, 0.4602]], "relaxed_in": "r²SCAN+rVV10", "starting_structure": "a calculated one from the Alexandria database"}, "ground_state": {"method": "r²SCAN+rVV10", "program": "dft", "energy_above_hull_meV_per_atom": 20, "magnetic_order": "ferromagnetic", "kind_of_order_is_decided_in_this_method": false}, "notes_on_the_results": {"notes": ["At K, Be, Te1, Te2 and Te3, a coarser mesh of k-points may change the gradient by up to a quarter, or by 0.04 × 10²¹ V/m² where it is small.", "Where the asymmetry is near 1, Vzz's sign and axis say little.", "The remaining notes are on the crystal's structure and ground state.", "The magnetic order is undecided, since the lowest states are too close to rank with confidence.", "The ground state's bands, in r²SCAN+rVV10, touch or overlap only slightly, and that functional can close a real gap."]}, "run_times": {"this_property": ["r²SCAN+rVV10 single point with electric field gradients, 2 runs (12 atoms, spin-polarised): 1.7 min (240 k-points) and 2.6 min (528 k-points) on 16 vCPUs (Intel Xeon)."]}}